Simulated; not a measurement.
{"formula": "RbVOF3", "space_group": "Pbam", "property": "magnetic ground state among collinear orders", "method": {"name": "r²SCAN+U (U = 1 eV on V)", "program": "dft", "known_error": "On oxides and halides with a U in our tests, it told rightly whether a magnet has a net moment or is an antiferromagnet in 158 of 184, missed measured ordered moments by 0.3 μB on average, and gave an order to 10 of 11 that really have none. Its competing phases and elements may have used any of our builds. Put on one zero, their energies agreed within 0.13 meV per atom in nine of ten, but about one magnetic run in fifty ended in another state."}, "notes": ["The moments are spins alone, and a site's is that within a sphere whose radius is about 0.4 of its atom's shortest bond.", "In our tests on five chlorides and bromides, the gap in r²SCAN with a U was up to 1.5 eV too narrow. We have tested no fluoride, whose gap may be several eV too narrow.", "A U can give moments to a compound with one d electron that really has none, as it does the metal SrVO₃, and VO₂, whose ions really pair."], "caution": "Some of these results are doubtful; see the notes after them.", "values": {"magnetic_order": "antiferromagnetic", "kind_of_order_is_decided_in_this_method": true, "net_moment_μB_per_formula_unit": 0.0, "site_moments_μB": {"V": [0.73, -0.73], "O": [0.12, -0.12]}, "list_of_orders": [{"order": "the ground state's order (spins opposed in none of the V–V pairs at 3.34 Å, all at 3.88 Å, all at 5.29 Å and half at 5.85 Å)", "energy_meV_per_magnetic_atom": -7.8}, {"order": "spins opposed in none of the V–V pairs at 3.34 Å, all at 3.88 Å, none at 5.29 Å and all at 5.85 Å", "energy_meV_per_magnetic_atom": -7.8}, {"order": "spins opposed in none of the V–V pairs at 3.34 Å, all at 3.88 Å, none at 5.29 Å and none at 5.85 Å", "energy_meV_per_magnetic_atom": -7.8}, {"order": "spins opposed in all of the V–V pairs at 3.34 Å, all at 3.88 Å, all at 5.29 Å and all at 5.85 Å", "energy_meV_per_magnetic_atom": -7.4}, {"order": "parallel spins", "energy_meV_per_magnetic_atom": 0}]}, "structure": {"cell": {"a": 8.601, "b": 11.533, "c": 3.88}, "sites": [["Rb", "4g", 0.0101, 0.2191, 0], ["V", "4h", 0.1928, 0.4827, 0.5], ["O", "4h", 0.1564, 0.0637, 0.5], ["F", "4g", 0.1656, 0.4658, 0], ["F", "4h", 0.0322, 0.6035, 0.5], ["F", "4h", 0.234, 0.8291, 0.5]], "relaxed_in": "r²SCAN+U (U = 1 eV on V)", "starting_structure": "a measured one from the Crystallography Open Database"}, "ground_state": {"method": "r²SCAN+U", "program": "dft", "energy_above_hull_meV_per_atom": 2}, "notes_on_the_results": {"notes": ["By their coarse meshes of k-points, the list's energies can be several meV off.", "Spins are parallel out to 3.34 Å, and opposed in all of the V–V pairs at 3.88 Å and in all at 5.12 Å. The spins form (111) layers 1.3 to 2.1 Å apart, two up and two down. The pairs that F bridges at over 140° are V–F–V at 3.88 Å (162°), all opposed.", "This is the lowest state found from 14 collinear starts. The list's distances and energies, per V, are from rougher runs with fewer k-points, on the structure relaxed from parallel spins. With the two compared states relaxed and with the full k-points, this state lies 7.9 meV per V below parallel spins. The list leaves out further states, from −7.4 up.", "The electrons with a U may settle in several states, and this is the lowest that a search found in this cell."]}}